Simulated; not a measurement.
{"material": "Nb(110) on Y₂SiO₅(−111) (X2 oxyorthosilicate structure)", "family": "metal films on ceramics with which they would react", "design": {"metal": "Nb(110)", "substrate": "Y2SiO5(-111)"}, "interface": "Nb(110) on Y₂SiO₅(−111) (X2 oxyorthosilicate structure)", "metal_structure": "bcc", "model": "A clean film on a clean face, at 0 K. It is strained to a common cell with at least six of its atoms to a layer, and never to a smaller one or a multiple of that, even where the two lattices match, so it usually meets the face at many different sites. The work of adhesion is the work to part them, or twice the metal's surface energy if that is less. The contact angle follows from it by the Young–Dupré equation.", "method": "r²SCAN+rVV10 with PAW at 450 eV, in the DFT code. The learned potential PET-MAD searched for the face's reconstruction and the film's placing, and DFT relaxed the lowest that it found, with the ceramic's lower half held and the film's outer layers rigid. There is no dipole correction. Each material's crystal and surface energy, and an insulator's band edges, were calculated once beforehand, and aren't among this design's timed runs.", "check_against_measurements": {"summary": "This method failed its check. On 45 pairs that would react, changes in the work of adhesion were 1.3 J/m² from those of liquid drops, mostly read at second hand, where 0.45 was allowed and predicting none gives 0.94. Under half of the large changes had the right sign. The drops' works were divided by 0.78, for temperature. A real drop lies on the products of its reaction, while this film lies on the unreacted crystal. The angle was not scored, and the height and any barrier are unchecked.", "properties": {}}, "known_limit": "The work to part is the strained film's, while the metal's surface energy is the unstrained one. The contact angle, the cap on the work of adhesion and any interface energy therefore mix the two, and may be biased where the strain changes the film's area by over 5%, as it does in this cell. The size of that bias wasn't calculated.", "warnings": ["To fit the cell, the film is strained by over 7% in one direction, far more than a thick film would hold. The work to part is that strained film's, while the metal's surface energy, which sets the contact angle and caps the work of adhesion, is the unstrained one."], "work_of_adhesion_J_per_m2": 1.54, "work_to_part_J_per_m2": 1.54, "work_to_part_before_sides_relax_J_per_m2": 2.63, "work_to_part_by_PET_MAD_J_per_m2": 1.26, "given_back_as_sides_relax_J_per_m2": {"film": 0.26, "ceramic": 0.83}, "contact_angle_degrees": 112, "metal_surface_energy_J_per_m2": 2.48, "ceramic_surface_energy_mean_of_both_faces_J_per_m2": 1.4, "first_layer_above_highest_ceramic_atom_angstrom": 1.5, "first_layer_to_nearest_ceramic_atom": {"Nb–O": {"least_angstrom": 2.2, "mean_angstrom": 2.75, "film_atoms": 11, "film_atoms_near_the_least": 7, "near_means_within_angstrom": 0.35}, "Nb–Y": {"least_angstrom": 2.89, "mean_angstrom": 3.59, "film_atoms": 11, "film_atoms_near_the_least": 1, "near_means_within_angstrom": 0.35}, "Nb–Si": {"least_angstrom": 3.18, "mean_angstrom": 4.32, "film_atoms": 11, "film_atoms_near_the_least": 3, "near_means_within_angstrom": 0.35}}, "in_the_top_angstrom_of_a_cell_of_the_bare_face": "4 O and 2 Y", "area_angstrom2": 75.7, "film_principal_strains": [-0.0212, -0.0841], "angle_as_laid_between_film_shortest_in_plane_bond_and_face_shortest_repeat_degrees": 38.9, "k_mesh": [3, 3, 1], "electron_barrier_with_HSE06_edges_eV": 2.19, "ceramic_HSE06_gap_on_its_mesh_eV": 6.59, "barrier_range_over_the_middle_atoms_eV": 0.62, "barrier_definition": "The bulk's HSE06 conduction edge, lined up on the electrostatic potential at the slab's middle atoms, less the slab's r²SCAN+rVV10 Fermi level. The range is the span of those atoms' line-ups. That span is between single sites of a thin, relaxed slab, and isn't the mean's error. In 173 test designs the innermost atoms alone moved the mean by at most about 0.25 eV.", "bulk_HSE06_and_r2SCAN_edges_seconds_on_16_CPUs": 223, "crystals": ["Y₂SiO₅ is indexed in C2/c, with a = 14.403 Å, b = 6.693 Å, c = 10.373 Å, β = 122.2°, as DFT relaxed it. It started from the Crystallography Open Database's entry 1542007, which PET-MAD relaxed first."], "structure_relaxed_by_PET_MAD": {"cell_angstrom": [[0.085, 7.94, 0.0], [-9.538, 0.0, 0.0], [0.0, 0.0, 30.961]], "elements": ["O", "O", "Y", "O", "O", "Y", "O", "Si", "O", "Y", "Y", "O", "O", "O", "Si", "O", "O", "Si", "O", "O", "O", "Y", "Y", "O", "Si", "O", "Y", "O", "O", "Y", "O", "O", "O", "O", "Y", "O", "O", "Y", "O", "Si", "O", "Y", "Y", "O", "O", "O", "Si", "O", "O", "Si", "O", "O", "O", "Y", "Y", "O", "Si", "O", "Y", "O", "O", "Y", "O", "O", "Nb", "Nb", "Nb", "Nb", "Nb", "Nb", "Nb", "Nb", "Nb", "Nb", "Nb", "Nb", "Nb", "Nb", "Nb", "Nb", "Nb", "Nb", "Nb", "Nb", "Nb", "Nb", "Nb", "Nb", "Nb", "Nb", "Nb", "Nb", "Nb", "Nb", "Nb", "Nb", "Nb", "Nb", "Nb", "Nb", "Nb", "Nb", "Nb", "Nb", "Nb", "Nb", "Nb", "Nb"], "positions_angstrom": [[-7.999, 5.93, 5.5], [-3.49, 0.671, 5.676], [-0.515, 5.414, 5.823], [-5.55, 6.91, 6.27], [-6.074, 1.439, 6.547], [-7.879, 0.114, 6.346], [-2.186, 4.026, 6.318], [-4.835, 0.364, 6.511], [-0.557, 7.296, 6.732], [-6.557, 5.156, 7.059], [-1.949, 1.122, 7.151], [-9.173, 1.95, 7.126], [-9.205, 4.611, 7.642], [-4.619, 4.204, 7.642], [-2.986, 4.218, 7.715], [-4.214, 0.438, 8.06], [-7.638, 6.921, 8.176], [-8.74, 3.122, 8.179], [-7.147, 3.366, 8.405], [-2.71, 2.829, 8.592], [-2.463, 5.534, 8.537], [-0.366, 6.321, 9.042], [-5.153, 2.339, 9.008], [-1.608, 0.215, 9.237], [-7.025, 7.272, 9.664], [-9.395, 2.911, 9.652], [-3.55, 7.168, 9.814], [-5.685, 6.387, 9.869], [-6.86, 0.904, 9.85], [-1.734, 2.018, 10.497], [-8.217, 6.623, 10.564], [-3.86, 1.212, 10.728], [-5.64, 3.345, 11.024], [-1.282, 5.798, 11.13], [-7.76, 2.464, 11.15], [-2.62, 3.59, 11.913], [-3.826, 5.998, 11.814], [-5.952, 5.302, 11.88], [-0.048, 1.325, 11.907], [-2.463, 5.182, 12.082], [-7.924, 4.273, 12.431], [-4.327, 2.17, 12.643], [-9.16, 6.073, 12.636], [-7.097, 6.987, 13.573], [-6.693, 1.706, 13.08], [-2.335, 1.028, 13.202], [-0.73, 1.216, 13.368], [-1.925, 5.565, 13.601], [-5.492, 4.286, 13.839], [-6.446, 0.417, 14.07], [-4.832, 0.276, 14.121], [-0.266, 7.73, 14.056], [-0.219, 2.451, 14.289], [-7.611, 3.388, 14.566], [-2.791, 7.39, 14.824], [-9.024, 5.087, 14.786], [-4.563, 4.077, 15.158], [-7.204, 0.947, 15.457], [-1.471, 3.998, 15.222], [-3.44, 3.008, 14.711], [-3.746, 5.396, 15.697], [-8.537, 7.012, 15.712], [-5.676, 3.456, 16.214], [-1.255, 7.723, 16.616], [-14.947, 7.499, 18.183], [-16.723, 9.528, 17.625], [-12.393, 8.308, 18.159], [-14.099, 10.421, 18.032], [-15.812, 12.522, 18.05], [-17.526, 6.781, 18.554], [-9.759, 9.018, 18.067], [-11.464, 11.2, 18.348], [-13.213, 5.403, 17.896], [-8.855, 11.856, 18.116], [-10.669, 6.158, 18.138], [-15.397, 6.065, 20.651], [-17.124, 8.295, 20.654], [-12.823, 6.808, 20.606], [-14.517, 8.97, 20.589], [-16.227, 11.108, 20.522], [-8.494, 5.324, 20.694], [-10.22, 7.55, 20.646], [-11.935, 9.699, 20.648], [-13.655, 11.855, 20.585], [-9.328, 10.426, 20.623], [-11.041, 12.606, 20.656], [-14.981, 7.528, 23.131], [-16.692, 9.693, 23.131], [-12.372, 8.25, 23.131], [-14.083, 10.415, 23.131], [-15.794, 12.581, 23.131], [-17.59, 6.806, 23.131], [-9.763, 8.972, 23.131], [-11.474, 11.137, 23.131], [-13.27, 5.362, 23.131], [-8.865, 11.859, 23.131], [-10.661, 6.084, 23.131], [-15.43, 6.084, 25.461], [-17.141, 8.25, 25.461], [-12.821, 6.806, 25.461], [-14.532, 8.972, 25.461], [-16.243, 11.137, 25.461], [-8.501, 5.362, 25.461], [-10.212, 7.528, 25.461], [-11.923, 9.693, 25.461], [-13.634, 11.859, 25.461], [-9.314, 10.415, 25.461], [-11.025, 12.581, 25.461]]}, "structure_relaxed_by_DFT": {"cell_angstrom": [[0.085, 7.94, 0.0], [-9.538, 0.0, 0.0], [0.0, 0.0, 30.961]], "elements": ["O", "O", "Y", "O", "O", "Y", "O", "Si", "O", "Y", "Y", "O", "O", "O", "Si", "O", "O", "Si", "O", "O", "O", "Y", "Y", "O", "Si", "O", "Y", "O", "O", "Y", "O", "O", "O", "O", "Y", "O", "O", "Y", "O", "Si", "O", "Y", "Y", "O", "O", "O", "Si", "O", "O", "Si", "O", "O", "O", "Y", "Y", "O", "Si", "O", "Y", "O", "O", "Y", "O", "O", "Nb", "Nb", "Nb", "Nb", "Nb", "Nb", "Nb", "Nb", "Nb", "Nb", "Nb", "Nb", "Nb", "Nb", "Nb", "Nb", "Nb", "Nb", "Nb", "Nb", "Nb", "Nb", "Nb", "Nb", "Nb", "Nb", "Nb", "Nb", "Nb", "Nb", "Nb", "Nb", "Nb", "Nb", "Nb", "Nb", "Nb", "Nb", "Nb", "Nb", "Nb", "Nb", "Nb", "Nb"], "positions_angstrom": [[-7.999, 5.93, 5.5], [-3.49, 0.671, 5.676], [-0.515, 5.414, 5.823], [-5.55, 6.91, 6.27], [-6.074, 1.439, 6.547], [-7.879, 0.114, 6.346], [-2.186, 4.026, 6.318], [-4.835, 0.364, 6.511], [-0.557, 7.296, 6.732], [-6.557, 5.156, 7.059], [-1.949, 1.122, 7.151], [-9.173, 1.95, 7.126], [-9.205, 4.611, 7.642], [-4.619, 4.204, 7.642], [-2.986, 4.218, 7.715], [-4.214, 0.438, 8.06], [-7.638, 6.921, 8.176], [-8.74, 3.122, 8.179], [-7.147, 3.366, 8.405], [-2.71, 2.829, 8.592], [-2.463, 5.534, 8.537], [-0.366, 6.321, 9.042], [-5.153, 2.339, 9.008], [-1.608, 0.215, 9.237], [-7.025, 7.272, 9.664], [-9.395, 2.911, 9.652], [-3.55, 7.168, 9.814], [-5.685, 6.387, 9.869], [-6.86, 0.904, 9.85], [-1.734, 2.018, 10.497], [-8.217, 6.623, 10.564], [-3.86, 1.212, 10.728], [-5.645, 3.357, 10.996], [-1.283, 5.813, 11.096], [-7.755, 2.476, 11.166], [-2.628, 3.606, 11.853], [-3.828, 6.006, 11.793], [-5.962, 5.314, 11.888], [-0.038, 1.299, 11.866], [-2.46, 5.194, 12.059], [-7.924, 4.29, 12.409], [-4.329, 2.192, 12.639], [-9.167, 6.085, 12.637], [-7.107, 7.006, 13.554], [-6.703, 1.728, 13.069], [-2.332, 1.067, 13.155], [-0.724, 1.22, 13.331], [-1.904, 5.57, 13.563], [-5.505, 4.297, 13.824], [-6.448, 0.433, 14.054], [-4.834, 0.295, 14.066], [-0.293, 7.742, 14.039], [-0.191, 2.466, 14.218], [-7.603, 3.39, 14.58], [-2.797, 7.428, 14.807], [-9.019, 5.097, 14.765], [-4.532, 4.103, 15.119], [-7.185, 0.96, 15.45], [-1.447, 3.988, 15.176], [-3.416, 3.053, 14.618], [-3.724, 5.42, 15.668], [-8.562, 7.031, 15.683], [-5.604, 3.474, 16.203], [-1.252, 7.634, 16.59], [-14.889, 7.473, 18.166], [-16.671, 9.496, 17.645], [-12.342, 8.255, 18.137], [-14.048, 10.399, 18.0], [-15.792, 12.473, 18.044], [-17.519, 6.742, 18.5], [-9.704, 8.947, 18.063], [-11.45, 11.162, 18.285], [-13.235, 5.379, 17.909], [-8.82, 11.803, 18.129], [-10.64, 6.102, 18.16], [-15.397, 6.03, 20.635], [-17.098, 8.261, 20.645], [-12.805, 6.769, 20.596], [-14.494, 8.935, 20.583], [-16.214, 11.085, 20.522], [-8.473, 5.304, 20.682], [-10.197, 7.518, 20.62], [-11.923, 9.669, 20.629], [-13.63, 11.817, 20.555], [-9.303, 10.385, 20.617], [-11.0, 12.558, 20.651], [-14.964, 7.499, 23.074], [-16.675, 9.665, 23.074], [-12.356, 8.221, 23.074], [-14.066, 10.387, 23.074], [-15.777, 12.552, 23.074], [-17.573, 6.778, 23.074], [-9.747, 8.943, 23.074], [-11.458, 11.109, 23.074], [-13.253, 5.334, 23.074], [-8.849, 11.83, 23.074], [-10.645, 6.056, 23.074], [-15.413, 6.056, 25.404], [-17.124, 8.221, 25.404], [-12.804, 6.778, 25.404], [-14.515, 8.943, 25.404], [-16.226, 11.109, 25.404], [-8.485, 5.334, 25.404], [-10.196, 7.499, 25.404], [-11.906, 9.665, 25.404], [-13.617, 11.83, 25.404], [-9.298, 10.387, 25.404], [-11.009, 12.552, 25.404]]}, "notes_on_the_results": {"warnings": ["The ceramic's top, from which the height is taken, is at its highest O, and 0.42 Å above the bare face's. Of the atoms in its outer 1 Å, 3 of 4 O have risen by 0.19 to 0.42 Å and 2 of 2 Y have sunk by 0.15 to 0.17 Å. The rest have kept their heights within 0.1 Å.", "By PET-MAD's energies of known phases, these two would react, by 0.10 eV an atom. This is their contact before any new phase has grown."]}, "run_times": ["search of a film's placings with PET-MAD (108 atoms): 92 s on 16 vCPUs (AMD EPYC).", "r²SCAN+rVV10 relaxation of a slab, 5 runs (44 to 108 atoms): 56 to 714 s each on 16 vCPUs (Intel Xeon).", "r²SCAN+rVV10 levels of a slab (108 atoms): 217 s on 16 vCPUs (Intel Xeon)."]}